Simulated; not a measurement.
{"formula": "BaGeTeO6", "space_group": "P-6c2", "property": "point defect", "of": {"defect": "Al on Ge's site"}, "method": {"name": "DD-RSH-CAM supercell at one k-point, with the atoms held where r²SCAN left them after a search in PBEsol, and corrected for its size", "program": "VASP 6.6.1, with our DFT code for the band gap and the permittivities, and pydefect 0.10.1 for the correction", "known_error": "Four deep acceptors' levels were 0.4 to 1.2 eV deeper than measured."}, "notes": ["Charges from +1 to −1 were calculated, in a supercell of 72 atoms whose images lie 10.2 Å apart. There, at one mean-value k-point, away from Γ, VASP relaxed eleven defect structures with PBEsol, and then, with r²SCAN, the best at each charge that the defect held. A relaxation stops, often at its first step in the second functional, once it is predicted to gain under 4 meV more in the first or 8 meV in the second, and that gain is counted. One that runs out of steps may have up to 50 meV left. The size correction (after Kumagai and Oba) uses a static permittivity of 7.7 to 9.7 by axis.", "VASP then ran DD-RSH-CAM on four of the defect's structures and on the perfect cell, with the atoms held. Those are the states that were stable in r²SCAN or might become so, and the hybrid hasn't tested any other charge. The valence-band top is the perfect cell's highest level, moved by r²SCAN's step from its k-point to the true top, and the gap of 7.0 eV is DD-RSH-CAM's by our DFT code. These values leave out spin–orbit coupling, which hardly changes the ground state's gap. DD-RSH-CAM's share of exact exchange falls from 100% at short range to 31% at long range, which is the inverse of the crystal's electronic permittivity, and is half way between at 0.3 Å.", "This Al has no valence electron left to give once the defect's charge is −1, so at +1 the further holes are on the host's atoms. Only the nearest neighbours are listed, so longer bonds may be left out.", "The remaining notes are on the crystal's structure and ground state.", "The gap in r²SCAN is typically 20 to 30% too narrow, by our tests."], "caution": "Some of these results are doubtful; see the notes after them.", "values": {"host_band_gap_eV": 6.97, "stable_charges": [1, 0, -1], "further_charges_may_be_stable": true, "transition_levels": [{"charges": "+1/0", "above_valence_band_eV": 1.8, "below_conduction_band_eV": 5.17}, {"charges": "0/-1", "above_valence_band_eV": 2.71, "below_conduction_band_eV": 4.26}]}, "structure": {"cell": {"a": 5.109, "c": 11.669}, "sites": [["Ba", "2b", 0, 0, 0.25], ["Ge", "2c", "1/3", "2/3", 0], ["Te", "2e", "2/3", "1/3", 0], ["O", "12l", 0.0039, 0.3885, 0.093]], "relaxed_in": "r²SCAN", "starting_structure": "a calculated one from the Open Quantum Materials Database"}, "ground_state": {"method": "r²SCAN", "program": "our DFT code", "energy_above_hull_meV_per_atom": 0, "magnetic_order": "none"}, "notes_on_the_results": {"notes": ["As the Fermi level rises through the gap, the defect's charge goes from +1 to 0, then −1. (+1/0) lies 1.80 eV above the valence-band top and 5.17 eV below the conduction-band bottom. (0/−1) lies 2.71 eV above the valence-band top and 4.26 eV below the conduction-band bottom.", "Counting from the valence-band top, the study from r²SCAN's energies, in HSE06's gap of 4.9 eV, has (0/−1) at 1.82 eV. That puts (0/−1) 3.12 eV below HSE06's conduction-band bottom. That study's energy at a charge of 0 isn't plain r²SCAN's, whose self-interaction tends to spread a carrier. The trapped hole's energy is taken from its orbital, as calculated in the same structure without that carrier.", "At a charge of −1, it has 6 O at 1.91 Å, where Ge had 6 O at 1.91 Å. At a charge of 0, with one unpaired electron and 89% of the atoms' spin on two O, it has 6 O at 1.86 to 1.94 Å, where Ge had 6 O at 1.91 Å. At a charge of +1, it has 6 O at 1.81 to 1.97 Å, where Ge had 6 O at 1.91 Å, and lies 0.3 Å off the site, and two O have formed a bond of 1.57 Å.", "At a charge of 0, DD-RSH-CAM leaves a force of 0.8 eV/Å, net of any in the perfect cell, on an atom, so that state might gain up to some tenths of an eV by relaxing. With self-interaction taken out, the study in r²SCAN traps a hole 1.82 eV from the valence-band top, at a charge of 0. Methods can differ by half an eV or more on such a carrier, even on one structure.", "No starting structure put a second hole into the first one's distortion, so a state with two may lie lower than any here, which would deepen its level or add one.", "In the study in r²SCAN, the last hole at a charge of +1 is bound hardly more deeply, if at all, than one that traps itself in the perfect crystal, which gains 0.85 eV with its self-interaction avoided. So it may belong or pass to the host, and that charge may not be stable. In our tests on nine oxides of Zn, Cd or main-group metals, DD-RSH-CAM's gap was always wider than the measured one, by 0.7 eV on average. So this gap may be too wide, and levels may lie nearer one edge or both than is given."]}, "run_times": {"this_property": ["Our DFT code, r²SCAN DFPT permittivity and Born charges with their ground state (18 atoms, 50 k-points, further k-points of its own for the field's response): 37 s on 4 vCPUs (Intel Xeon 6975P-C).", "Our DFT code, RPA@r²SCAN dielectric matrix at one q-point with its ground state (18 atoms, 4 k-points, 1,101 empty bands, 150 eV screening cutoff): 24 s on 16 vCPUs (AMD EPYC).", "Our DFT code, DD-RSH-CAM single point (18 atoms, 32 k-points): 35 s on 16 vCPUs (AMD EPYC).", "Our DFT code, DD-RSH-CAM's screened stand-in single point with band energies (18 atoms, 32 k-points, bands at 1 k-point): 54 s on 16 vCPUs (AMD EPYC).", "Our DFT code, r²SCAN single point (18 atoms, 50 k-points): 15 s on 4 vCPUs (AMD EPYC).", "Our DFT code, HSE06 single point with band energies (18 atoms, 32 k-points, bands at 1 k-point): 45 s on 16 vCPUs (AMD EPYC).", "Our DFT code, r²SCAN single point with band energies (18 atoms, 108 k-points, bands at 4 k-points): 20 s on 4 vCPUs (AMD EPYC).", "Our DFT code, r²SCAN DFPT Γ-point phonons, permittivity and Born charges with their ground state (18 atoms, 50 k-points, further k-points of its own for the field's response): 74 s on 16 vCPUs (Intel Xeon).", "pydefect, finite-size charge corrections, 19 runs: 2 to 4 s each on 4 vCPUs, summing to 48 s.", "Its runs, timed or not, include those on the perfect crystal, and the semilocal search for the defect's structures."]}}